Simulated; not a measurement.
{"formula": "YMn4Se8", "space_group": "R-3m", "property": "relaxed structure and formation energy", "method": {"name": "r²SCAN", "program": "dft", "known_error": "On magnetic metals in our tests, it missed measured formation enthalpies by 0.08 eV per atom and volumes by 2% on average. Its competing phases and elements may have used any of our builds. Put on one zero, their energies agreed within 0.13 meV per atom in nine of ten, but about one magnetic run in fifty ended in another state."}, "notes": ["A learned potential took the relaxation's first steps, and DFT finished it. No distortion of lower symmetry was looked for, except any that an order of spins or orbitals brings, so the crystal may be unstable against one.", "The hull is built from a list of measured and predicted phases of these elements, in the same method. Most of those were relaxed by a learned potential and then loosely by DFT, which in a few left the potential's cell as it was.", "In our tests the cohesive energies of 22 transition metals missed by 0.4 eV per atom on average, and a compound carries its elements' errors in proportion.", "The states at the Fermi level are averaged over about 0.1 eV.", "A label such as Mn1 counts that element's sites, in the structure's order.", "Our list of phases has no other structure of this formula, so none was compared.", "Without a U, r²SCAN can turn an insulating sulfide or selenide with moments into a metal, as r²SCAN did GaV₄S₈ in our tests, though most such metals had no gap in HSE06 either.", "r²SCAN can give a metal moments that are too large, or that the real one lacks, and can choose the wrong order."], "caution": "Some of these results are doubtful; see the notes after them.", "structure": {"cell": {"a": 7.434, "c": 19.845}, "sites": [["Y", "3a", 0, 0, 0], ["Mn", "3b", 0, 0, 0.5], ["Mn", "9d", 0.5, 0, 0.5], ["Se", "6c", 0, 0, 0.2348], ["Se", "18h", 0.1644, 0.8356, 0.0942]], "relaxed_in": "r²SCAN", "before_relaxation": {"source": "a calculated one from the Alexandria database", "space_group": "R-3m", "cell": {"a": 7.416, "c": 20.073}, "sites": [["Y", "3a", 0, 0, 0], ["Mn", "3b", 0, 0, 0.5], ["Mn", "9d", 0.5, 0, 0.5], ["Se", "6c", 0, 0, 0.2341], ["Se", "18h", 0.164, 0.836, 0.0951]]}}, "values": {"formation_energy_eV_per_atom": -0.967, "energy_above_hull_meV_per_atom": 62, "cohesive_energy_eV_per_atom": 3.83, "band_gap_eV": 0.0, "states_at_fermi_level_per_eV_per_atom": 0.36, "unenhanced_sommerfeld_coefficient_mJ_per_K2_per_mol_of_atoms": 0.84, "density_g_per_cm3": 4.93, "volume_Å3_per_atom": 24.36, "magnetic_order": "ferromagnetic", "kind_of_order_is_decided_in_this_method": true, "net_moment_μB_per_formula_unit": 15.0, "dimensions_of_bonding": 3, "is_polar": false, "nearest_neighbours_Å": {"Mn–Se": 2.54, "Y–Se": 2.82}, "neighbours": {"Y": "6 Se at 2.82 Å [YSe₆ octahedron, angles 81 to 99°]", "Mn1": "6 Se at 2.61 Å [MnSe₆ octahedron]", "Mn2": "6 Se (2 at 2.54 and 4 at 2.57 Å) [MnSe₆ octahedron, angles 87 to 93°]", "Se1": "3 Mn at 2.54 Å", "Se2": "3 Mn (2 at 2.57 and 1 at 2.61 Å) and 1 Y at 2.82 Å"}, "shortest_distances_of_other_pairs_Å": {"Mn–Mn": 3.72, "Y–Mn": 3.94}, "lowest_mixture_of_other_formulas": [{"formula": "MnSe2", "space_group": "P-3m1", "share_of_atoms": 0.577, "formation_energy_eV_per_atom": -0.675, "structure_is_by_analogy": true}, {"formula": "MnSe", "space_group": "F-43m", "share_of_atoms": 0.231, "formation_energy_eV_per_atom": -0.94, "structure_is_from": "the Materials Project"}, {"formula": "Y2Se3", "space_group": "Fddd", "share_of_atoms": 0.192, "formation_energy_eV_per_atom": -2.198, "structure_is_from": "the Materials Project"}], "energy_above_that_mixture_meV_per_atom": 62}, "notes_on_the_results": {"notes": ["Through its 6 Se, Y shares edges with 6 Mn, and corners with 6 Mn. Through its 6 Se, Mn1 shares edges with 6 Mn, and corners with 6 Y. Through its 6 Se, Mn2 shares edges with 2 Y and 6 Mn.", "The formation energy is relative to hcp Y (ferromagnetic in r²SCAN, unlike the real metal; the moments lower that metal by about 40 meV per Y atom), antiferromagnetic δ-Mn (lower in r²SCAN than its usual form) and trigonal Se.", "The MnSe₂ in the mixture lies 46 meV per atom below a measured form, which is in space group Pa-3 (COD 1010097).", "The MnSe in the mixture lies 40 meV per atom below its usual form, which is in space group Fm-3m (COD 1541251).", "The Mn ions lie on a symmetry axis and, by a rough count from the net moment, may have their d level partly filled, and no run started from a Jahn–Teller distortion that alternates from ion to ion. So r²SCAN could have missed a gap that needs such a distortion, or an order of the orbitals or charges."]}, "run_times": {"relaxation_and_ground_state": ["The learned potential PET-OMat, first guess at the structure, which DFT may not use (13 atoms): 12 s on 4 vCPUs (AMD EPYC).", "r²SCAN single point (13 atoms, 3×3×3 k-mesh, spin-polarised): 15 s on 4 vCPUs (Intel Xeon).", "r²SCAN single point, 17 runs (spin-polarised): from 8 s (13 atoms, 162 k-points, light settings) to 1.8 min (26 atoms, 160 k-points) on 16 vCPUs, summing to 8.3 min.", "r²SCAN relaxation, 3 runs (spin-polarised): from 14 s (13 atoms, 5×5×5 k-mesh, 5 steps) to 1.8 min (26 atoms, 64 k-points, 6 steps) on 16 vCPUs (AMD EPYC), summing to 2.5 min.", "r²SCAN single point with band energies, 2 runs (13 atoms, 400 k-points, spin-polarised): 19 s (bands at 3 k-points) and 38 s (bands at 101 k-points) on 16 vCPUs (AMD EPYC).", "Together these used 3.2 vCPU-hours."]}}